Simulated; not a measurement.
{"formula": "La4Sn2O", "space_group": "I4/mmm", "property": "magnetic moments under pressure", "method": {"name": "r²SCAN, from cells of slightly less and more volume with the shape and atoms relaxed, at 0 K", "program": "dft", "known_error": "In our tests of r²SCAN on three strongly magnetic metals, the net moment's fall with pressure was within 12% of the measured one in two of them, but three times too small in YFe₂, and in 29 crystals whose d ln m/d ln V was 1 or more, another meta-GGA found no magnetic order in half, and typically differed by a factor of two in the rest."}, "notes": ["The values leave out spin–orbit coupling.", "The remaining notes are on the crystal's structure and ground state.", "r²SCAN can give a metal moments that are too large, or that the real one lacks, and can choose the wrong order."], "values": {"log_moment_slope_with_log_volume": 0.96, "hydrostatic_bulk_modulus_GPa": 61.4}, "structure": {"cell": {"a": 4.851, "c": 17.877}, "sites": [["La", "4c", 0, 0.5, 0], ["La", "4e", 0, 0, 0.1767], ["Sn", "4e", 0, 0, 0.3624], ["O", "2a", 0, 0, 0]], "relaxed_in": "r²SCAN", "starting_structure": "a calculated one from the Alexandria database"}, "ground_state": {"method": "r²SCAN", "program": "dft", "energy_above_hull_meV_per_atom": 34, "magnetic_order": "ferromagnetic"}, "notes_on_the_results": {"notes": ["With 2% less and more volume (steps of 0.02 in ln V), and the shape and atoms relaxed, in the same magnetic order, the pressure changes by +1.28 and −1.18 GPa, which is a bulk modulus of 61.4 GPa. Each 1% of volume changes a by 0.26% and c by 0.48%.", "The integral of the spin density's size, which is 0.26 μB per atom, changes by −2.03% when squeezed and by +1.80% when stretched, so d ln m/d ln V is 0.96. The net moment changes by −0.027 and +0.023 μB per formula unit."]}, "run_times": {"this_property": ["r²SCAN relaxation in a fixed cell, 5 runs (7 atoms, 392 k-points, spin-polarised): from 12 s (1 step) to 22 s (3 steps) on 16 vCPUs (AMD EPYC), summing to 77 s."]}}